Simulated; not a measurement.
{"material": "ZrO2 with uncompensated vacancies on 3.12% of the O sites, stress-free", "wanted": "its permittivity, stiffness and piezoelectric constants", "series": ["ZrO2 with n uncompensated anion vacancies, in a cell of 32 formula units, stress-free: the number n changes", "Fluorite oxides with 2 uncompensated anion vacancies, in a cell of 32 formula units, stress-free: the host changes"], "method": "Plane-wave PAW DFT in our DFT code, at 0 K, in a neutral periodic cell of 32 formula units, Zr32O62, with a smooth cutoff centred at 570 eV (510 in HSE06). Structures were searched with the learned potential PET-MAD, and relaxed on the forces of r²SCAN+rVV10. Vacancies and guest anions are on the lowest sites that a search of each stress-free phase found. The search for the tetragonal phase leans against forms in which Hf and Zr lose their eighth bond, so such a form can lie lower. The cell's edges are relaxed and its angles held, but for the monoclinic one. Values in r²SCAN, PBEsol, LDA and HSE06 are each relaxed again in that functional, on its own lattice. Gaps are between the last filled and the first empty level on four k-points that include Γ, after a search for lower electronic states. Optical permittivities and Born charges are by perturbation theory, on k-points that our DFT code refines. The ions' harmonic response, the stiffness and the Berry phases are by finite differences on the k-point (¼, ¼, ¼), and in HSE06 on those four points.", "definitions": "Permittivities are relative and at fixed strain, stiffnesses are at fixed field, and piezoelectric constants are the proper ones. All are those of one domain, with no part from moving walls, hopping defects or a change of phase. Axes 1, 2 and 3 are x, y and z, which lie along or near each cell's a, b and c. In the polar phase a is the long axis, and c points along the polarisation as counted from the fluorite structure. The tetragonal phase has a cell like the fluorite's, and its fourfold axis is that of its largest shift, which is usually a. d33f is along c, with the plane across it clamped. A mean is a third of the trace. The effective polar frequency is that at which one vibration with all the Born charges' strength would give the ions' part of the permittivity. The shifts are means along axis 3, for a field or a strain along it, and linearity is tested only there. Coordinations are Hoppe's effective ones.", "known_errors": ["Mean errors of r²SCAN+rVV10 against measurements at room temperature, with marks that were set beforehand: monoclinic and polar fluorites' static permittivity, 17% on 4 values (mark 25%); bulk yttria-stabilised zirconia's static permittivity, 21% on 4 values (mark 20%) and 44% on 1 change with doping, which misses; doped tetragonal and cubic films' static permittivity, 41% on 6 values (mark 25%), which misses; yttria-stabilised zirconia's optical permittivity, 9% on 1 value (mark 10%).", "For HfO2 and its alloys alone, the sizes were off by these amounts: static permittivity −31 to +145% (8 values).", "For ZrO2 and its alloys alone, the sizes were off by these amounts: static permittivity −11 to +27% (6 values); optical permittivity +9% (1 value).", "Laboratories differ by up to about half on these permittivities. Stiffnesses, piezoelectric constants, strained films and uncompensated vacancies weren't checked against measurements.", "Against denser k-meshes, in one or two doped cells, the semilocal permittivities, stiffnesses and e33 moved by 0.2% at most, and the shears' e by under 2%, but the one k-point splits tetragonal HfO2's two equal principal values by up to 6%.", "In 16 polar cells VASP, along our DFT code's patterns of shifts, differed on average by 2.9% in the ions' part of ε33, 3.7% in e33 and 0.6% in C33.", "In 3 doped hafnias, the standard deviation between two or three quasi-random arrangements was 0 to 2% in the monoclinic phase's mean static permittivity, 1 to 5% in the polar one's, 18 to 39% in the tetragonal one's and 7 to 43% in e33.", "In 5 doped zirconias, the standard deviation between two or three quasi-random arrangements was 0 to 1% in the monoclinic phase's mean static permittivity, 1 to 10% in the polar one's, 2 to 7% in the tetragonal one's and 3 to 32% in e33."], "doubts": ["Some of these results are doubtful; see the notes after them."], "phases": {"polar orthorhombic (Pca2₁)": {"mean_static_permittivity": {"r²SCAN+rVV10": 25.0, "r²SCAN": 25.8, "PBEsol": 26.2, "LDA": 24.5, "HSE06": 24.7}, "static_permittivity_11_22_33": {"r²SCAN+rVV10": [21.8, 26.7, 26.5], "r²SCAN": [22.3, 27.6, 27.3], "PBEsol": [23.1, 28.5, 27.1], "LDA": [21.8, 26.5, 25.3], "HSE06": [21.2, 26.4, 26.3]}, "mean_optical_permittivity": {"r²SCAN+rVV10": 5.51, "r²SCAN": 5.49, "PBEsol": 6.09, "LDA": 6.09, "HSE06": 5.06}, "e33_C_per_m2": {"r²SCAN+rVV10": -2.02, "r²SCAN": -1.82, "PBEsol": -1.91, "LDA": -2.17, "HSE06": -1.71}, "e31_C_per_m2": {"r²SCAN+rVV10": -1.49, "r²SCAN": -1.7, "PBEsol": -1.37, "LDA": -1.1, "HSE06": -1.78}, "e32_C_per_m2": {"r²SCAN+rVV10": -1.84, "r²SCAN": -1.82, "PBEsol": -1.72, "LDA": -1.66, "HSE06": -1.73}, "e15_C_per_m2": {"r²SCAN+rVV10": -0.23, "r²SCAN": -0.27, "PBEsol": -0.23, "LDA": -0.18, "HSE06": -0.29}, "e24_C_per_m2": {"r²SCAN+rVV10": 0.71, "r²SCAN": 0.72, "PBEsol": 0.76, "LDA": 0.75, "HSE06": 0.64}, "d33_pm_per_V": {"r²SCAN+rVV10": -4.5, "r²SCAN": -3.5, "PBEsol": -4.5, "LDA": -5.7, "HSE06": -3.0}, "d31_pm_per_V": {"r²SCAN+rVV10": -1.5, "r²SCAN": -2.7, "PBEsol": -1.3, "LDA": 0.1, "HSE06": -3.3}, "d32_pm_per_V": {"r²SCAN+rVV10": -2.9, "r²SCAN": -2.8, "PBEsol": -2.8, "LDA": -2.6, "HSE06": -2.4}, "d15_pm_per_V": {"r²SCAN+rVV10": -2.6, "r²SCAN": -3.2, "PBEsol": -2.7, "LDA": -1.9, "HSE06": -3.4}, "d24_pm_per_V": {"r²SCAN+rVV10": 8.1, "r²SCAN": 8.4, "PBEsol": 9.4, "LDA": 8.7, "HSE06": 7.2}, "d33f_pm_per_V": {"r²SCAN+rVV10": -6.04, "r²SCAN": -5.29, "PBEsol": -5.91, "LDA": -6.67, "HSE06": -4.7}, "C11_C22_C33_GPa": {"r²SCAN+rVV10": [371, 370, 335], "r²SCAN": [353, 371, 344], "PBEsol": [361, 357, 324], "LDA": [392, 373, 326], "HSE06": [353, 387, 364]}, "C23_C13_C12_GPa": {"r²SCAN+rVV10": [117, 108, 149], "r²SCAN": [118, 103, 139], "PBEsol": [117, 111, 148], "LDA": [123, 125, 167], "HSE06": [123, 101, 138]}, "C44_C55_C66_GPa": {"r²SCAN+rVV10": [87, 90, 127], "r²SCAN": [85, 84, 122], "PBEsol": [81, 86, 121], "LDA": [86, 94, 131], "HSE06": [89, 84, 123]}, "Hill_bulk_and_shear_moduli_GPa": {"r²SCAN+rVV10": [202, 106], "r²SCAN": [198, 104], "PBEsol": [198, 101], "LDA": [212, 106], "HSE06": [203, 107]}, "gap_eV": {"r²SCAN+rVV10": 1.6, "r²SCAN": 1.58, "PBEsol": 1.28, "LDA": 1.25, "HSE06": 2.2}, "lattice_constants_A": {"r²SCAN+rVV10": [5.269, 5.063, 5.064], "r²SCAN": [5.282, 5.074, 5.079], "PBEsol": [5.254, 5.052, 5.05], "LDA": [5.212, 5.017, 5.008], "HSE06": [5.264, 5.059, 5.067]}, "what_explains_them_in_r²SCAN+rVV10": {"volume_per_cation_site_A3": 33.77, "density_g_per_cm3": 6.01, "by_element": {"Zr": {"coordination": 6.5, "bond_A": 2.144, "bader_charge_e": 2.61, "mean_born_charge_e": 5.29, "shift_against_O_pm_per_MV_per_cm": 0.87, "shift_against_O_pm_per_percent_of_strain": -1.44}, "O": {"coordination": 3.4, "bond_A": 2.143, "bader_charge_e": -1.35, "mean_born_charge_e": -2.73}}, "largest_shear_stress_that_the_held_shape_leaves_GPa": 0.3, "anions'_mean_polar_shift_A": 0.307, "vacancies'_and_guest_anions'_sites": [{"what": "anion vacancy", "bonded_sites": ["Zr", "Zr", "Zr", "Zr"], "nearest_vacancy_A": 3.5}, {"what": "anion vacancy", "bonded_sites": ["Zr", "Zr", "Zr", "Zr"], "nearest_vacancy_A": 3.5}], "effective_polar_frequency_per_cm": 312, "ions'_part_of_the_permittivity_33": {"linear": 21.2, "between fields of ±1 MV/cm": 21.2}, "with_the_ions_clamped": {"e33_C_per_m2": 0.67, "C33_GPa": 403}, "ions'_part_of_e33_C_per_m2": {"linear": -2.69, "between strains of ±0.5%": -2.7}}}, "tetragonal (P4₂/nmc)": {"mean_static_permittivity": {"r²SCAN+rVV10": 47.7, "r²SCAN": 54.3, "PBEsol": 51.6, "LDA": 41.1, "HSE06": 50.4}, "static_permittivity's_principal_values": {"r²SCAN+rVV10": [18.6, 60.8, 63.7], "r²SCAN": [18.5, 70.5, 73.8], "PBEsol": [20.1, 65.5, 69.3], "LDA": [20.6, 50.2, 52.5], "HSE06": [18.6, 65.2, 67.4]}, "mean_optical_permittivity": {"r²SCAN+rVV10": 5.58, "r²SCAN": 5.54, "PBEsol": 6.18, "LDA": 6.28, "HSE06": 5.14}, "Hill_bulk_and_shear_moduli_GPa": {"r²SCAN+rVV10": [194, 76]}, "gap_eV": {"r²SCAN+rVV10": 1.31, "r²SCAN": 1.33, "PBEsol": 0.95, "LDA": 0.8, "HSE06": 1.93}, "lattice_constants_A": {"r²SCAN+rVV10": [5.19, 5.077, 5.077], "r²SCAN": [5.213, 5.087, 5.087], "PBEsol": [5.166, 5.064, 5.064], "LDA": [5.102, 5.027, 5.026], "HSE06": [5.189, 5.069, 5.069]}, "share_of_Hf_and_Zr_with_eight_bonds_of_those_that_vacancies_allow": {"r²SCAN+rVV10": 1.0, "r²SCAN": 1.0, "PBEsol": 1.0, "LDA": 1.0, "HSE06": 1.0}, "what_explains_them_in_r²SCAN+rVV10": {"volume_per_cation_site_A3": 33.44, "density_g_per_cm3": 6.069, "by_element": {"Zr": {"coordination": 6.5, "bond_A": 2.156, "bader_charge_e": 2.62, "mean_born_charge_e": 5.36, "shift_against_O_pm_per_MV_per_cm": 2.24}, "O": {"coordination": 3.4, "bond_A": 2.155, "bader_charge_e": -1.35, "mean_born_charge_e": -2.77}}, "anions'_mean_tetragonal_shift_along_a_b_c_A": [0.26, 0.0, 0.0], "vacancies'_and_guest_anions'_sites": [{"what": "anion vacancy", "bonded_sites": ["Zr", "Zr", "Zr", "Zr"], "nearest_vacancy_A": 4.4}, {"what": "anion vacancy", "bonded_sites": ["Zr", "Zr", "Zr", "Zr"], "nearest_vacancy_A": 4.4}], "effective_polar_frequency_per_cm": 214, "ions'_part_of_the_permittivity_33": {"linear": 56.5, "between fields of ±1 MV/cm": 56.4}}}, "monoclinic (P2₁/c)": {"mean_static_permittivity": {"r²SCAN+rVV10": 20.1, "r²SCAN": 20.4, "PBEsol": 21.2, "LDA": 20.2, "HSE06": 19.4}, "static_permittivity's_principal_values": {"r²SCAN+rVV10": [16.3, 21.2, 22.9], "r²SCAN": [16.6, 21.4, 23.1], "PBEsol": [17.2, 22.3, 24.2], "LDA": [16.4, 21.3, 23.1], "HSE06": [16.2, 20.1, 21.8]}, "mean_optical_permittivity": {"r²SCAN+rVV10": 5.5, "r²SCAN": 5.46, "PBEsol": 6.14, "LDA": 6.19, "HSE06": 4.99}, "Hill_bulk_and_shear_moduli_GPa": {"r²SCAN+rVV10": [160, 90]}, "gap_eV": {"r²SCAN+rVV10": 0.98, "r²SCAN": 0.98, "PBEsol": 0.62, "LDA": 0.56, "HSE06": 1.59}, "lattice_constants_A": {"r²SCAN+rVV10": [5.276, 5.123, 5.233], "r²SCAN": [5.319, 5.15, 5.225], "PBEsol": [5.283, 5.123, 5.211], "LDA": [5.226, 5.08, 5.183], "HSE06": [5.315, 5.147, 5.195]}, "what_explains_them_in_r²SCAN+rVV10": {"angles_deg": [90.0, 90.0, 99.0], "volume_per_cation_site_A3": 34.92, "density_g_per_cm3": 5.812, "by_element": {"Zr": {"coordination": 6.5, "bond_A": 2.141, "bader_charge_e": 2.61, "mean_born_charge_e": 5.21, "shift_against_O_pm_per_MV_per_cm": 0.55}, "O": {"coordination": 3.4, "bond_A": 2.141, "bader_charge_e": -1.34, "mean_born_charge_e": -2.69}}, "largest_shear_stress_that_the_held_shape_leaves_GPa": 0.2, "vacancies'_and_guest_anions'_sites": [{"what": "anion vacancy", "bonded_sites": ["Zr", "Zr", "Zr", "Zr"], "nearest_vacancy_A": 4.3}, {"what": "anion vacancy", "bonded_sites": ["Zr", "Zr", "Zr"], "nearest_vacancy_A": 4.3}], "effective_polar_frequency_per_cm": 354, "ions'_part_of_the_permittivity_33": {"linear": 15.5, "between fields of ±1 MV/cm": 15.5}}}}, "changes": {"from": "ZrO2, stress-free", "the polar phase's mean static permittivity": {"r²SCAN+rVV10": 0.0, "r²SCAN": 0.0, "PBEsol": -0.2, "LDA": 0.0, "HSE06": -0.1, "methods_agree_on_the_sign": "too close to tell"}, "the polar phase's e33, in C/m²": {"r²SCAN+rVV10": -0.36, "r²SCAN": -0.34, "PBEsol": -0.35, "LDA": -0.39, "HSE06": -0.3, "methods_agree_on_the_sign": "yes"}, "the polar phase's d33 with its plane clamped, in pm/V": {"r²SCAN+rVV10": -1.61, "r²SCAN": -1.39, "PBEsol": -1.62, "LDA": -1.91, "HSE06": -1.14, "methods_agree_on_the_sign": "yes"}, "the tetragonal phase's mean static permittivity": {"r²SCAN+rVV10": -1.0, "r²SCAN": -2.5, "PBEsol": 0.1, "LDA": 0.9, "HSE06": -1.9, "methods_agree_on_the_sign": "no"}, "the monoclinic phase's mean static permittivity": {"r²SCAN+rVV10": 0.3, "r²SCAN": 0.3, "PBEsol": 0.6, "LDA": 0.7, "HSE06": 0.2, "methods_agree_on_the_sign": "too close to tell"}}, "r²SCAN+rVV10_structure_of_the_polar_phase": {"cell_A": [[10.537, 0.0, 0.0], [0.0, 10.126, 0.0], [0.0, 0.0, 10.128]], "fractional_positions": {"Zr": "0.9827 0.9926 0.9974; 0.9831 0.9908 0.5017; 0.0186 0.7553 0.7478; 0.0155 0.7590 0.2493; 0.9846 0.4912 0.0010; 0.9840 0.4898 0.4991; 0.0150 0.2572 0.7507; 0.0151 0.2582 0.2491; 0.7616 0.9889 0.7526; 0.7660 0.9923 0.2511; 0.7354 0.7593 0.9997; 0.7357 0.7591 0.5047; 0.7660 0.4912 0.7500; 0.7655 0.4925 0.2505; 0.7342 0.2593 0.0004; 0.7348 0.2575 0.5004; 0.4835 0.9918 0.9996; 0.4835 0.9938 0.4991; 0.5164 0.7576 0.7486; 0.5169 0.7594 0.2513; 0.4846 0.4925 0.0001; 0.4851 0.4919 0.5001; 0.5165 0.2594 0.7515; 0.5151 0.2596 0.2492; 0.2659 0.9919 0.7495; 0.2649 0.9911 0.2494; 0.2340 0.7587 0.0004; 0.2354 0.7587 0.4984; 0.2665 0.4899 0.7500; 0.2654 0.4918 0.2496; 0.2341 0.2589 0.0004; 0.2341 0.2591 0.4992", "O": "0.8793 0.8538 0.6325; 0.8680 0.8547 0.3737; 0.8831 0.8533 0.1158; 0.9337 0.5917 0.8209; 0.8162 0.5860 0.5673; 0.9350 0.5887 0.3167; 0.8152 0.5892 0.0671; 0.8677 0.3552 0.8745; 0.8833 0.3533 0.6248; 0.8665 0.3548 0.3745; 0.8832 0.3567 0.1248; 0.9337 0.0846 0.8139; 0.8132 0.0850 0.5622; 0.9355 0.0879 0.3170; 0.8159 0.0915 0.0705; 0.6175 0.8967 0.8676; 0.6183 0.8947 0.3818; 0.6333 0.8963 0.1248; 0.6895 0.6648 0.8144; 0.5663 0.6641 0.5662; 0.6838 0.6616 0.3152; 0.5643 0.6641 0.0639; 0.6177 0.3969 0.8748; 0.6331 0.3948 0.6245; 0.6164 0.3939 0.3749; 0.6329 0.3954 0.1248; 0.6847 0.1635 0.8184; 0.5672 0.1584 0.5714; 0.6837 0.1603 0.3174; 0.5647 0.1618 0.0665; 0.3650 0.8562 0.8743; 0.3888 0.8587 0.6244; 0.3667 0.8558 0.3739; 0.3835 0.8556 0.1244; 0.4370 0.5859 0.8155; 0.3165 0.5902 0.5677; 0.4345 0.5900 0.3172; 0.3156 0.5894 0.0672; 0.3669 0.3547 0.8748; 0.3840 0.3554 0.6238; 0.3667 0.3567 0.3745; 0.3829 0.3560 0.1245; 0.4336 0.0900 0.8182; 0.3141 0.0901 0.5680; 0.4347 0.0895 0.3159; 0.3155 0.0888 0.0670; 0.1109 0.8905 0.8741; 0.1349 0.8933 0.6238; 0.1165 0.8950 0.3744; 0.1330 0.8951 0.1240; 0.1867 0.6594 0.8174; 0.0655 0.6607 0.5648; 0.1843 0.6618 0.3171; 0.0666 0.6599 0.0688; 0.1167 0.3941 0.8742; 0.1332 0.3936 0.6244; 0.1165 0.3943 0.3738; 0.1336 0.3949 0.1246; 0.1832 0.1591 0.8185; 0.0648 0.1600 0.5670; 0.1849 0.1616 0.3161; 0.0642 0.1637 0.0654"}}, "notes_on_the_results": {"doubts": ["In LDA the monoclinic phase's gap is under 0.6 eV, where a functional's error in the gap can weigh heavily on the responses."]}, "run_times": ["one phase's search with PET-MAD, and its r²SCAN+rVV10 relaxations in our DFT code, 3 runs (96 atoms): 53 to 91 s each on 4 vCPUs (AMD EPYC).", "r²SCAN+rVV10 single points in our DFT code with a vacancy on each distinct site, and relaxations with steps from PET-MAD, 6 runs (94 to 95 atoms): 290 to 2,076 s each on 4 vCPUs (AMD EPYC).", "r²SCAN+rVV10 relaxations and responses to fields and strains, for 3 phases, in our DFT code (94 atoms): 173 s on one H200.", "the phases relaxed again in r²SCAN, in our DFT code, with steps from PET-MAD (94 atoms): 817 s on 4 vCPUs (AMD EPYC).", "r²SCAN relaxations and responses to fields and strains, for 3 phases, in our DFT code (94 atoms): 100 s on one H100.", "the phases relaxed again in PBEsol, in our DFT code, with steps from PET-MAD (94 atoms): 403 s on 4 vCPUs (AMD EPYC).", "PBEsol relaxations and responses to fields and strains, for 3 phases, in our DFT code (94 atoms): 85 s on one H200.", "the phases relaxed again in LDA, in our DFT code, with steps from PET-MAD (94 atoms): 320 s on 4 vCPUs (AMD EPYC).", "LDA relaxations and responses to fields and strains, for 3 phases, in our DFT code (94 atoms): 73 s on one H200.", "HSE06 relaxations and responses to fields and strains, for 3 phases, in our DFT code (94 atoms): 389 s on one H100."]}